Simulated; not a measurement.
{"formula": "Sc2IrGa", "space_group": "P4/mmm", "property": "optical response and colour of a metal", "method": {"name": "r²SCAN", "program": "dft", "known_error": "In our tests on 21 metals, its reflectance near 633 nm missed the measured one by 4 percentage points in the median, but by 19 to 28 in copper, TiN and AuAl₂, and in an earlier test by 38 in VN."}, "notes": ["The spectrum is that of independent particles, without local fields or spin–orbit coupling. The free electrons' damping isn't calculated, but taken as 0.1 eV. The transitions between bands are smeared by 0.1 eV, and their lifetimes, which would smooth peaks and dips, are left out.", "A reflectance is a flat surface's at normal incidence, and the colour is that of its mirror reflection in daylight. They and ε are means over polarisations. The film is free-standing and has that mean ε, and the sunlight is AM1.5G. The sphere is far smaller than the wavelength, and a value for a range is a mean over photon energy.", "The lowest plasmon is taken as the first energy at which ε₁ rises through zero with an ε₂ under 2, or under 5 if that zero is sharp. The strongest peak of energy loss can lie far higher. Over 8 eV ε₁ often grazes zero, so the plasmon can be many eV wide, and another zero could have counted. Its energy hasn't been tested against measurement."], "caution": "The crystal's structure or ground state is in some doubt; see the notes after the results.", "values": {"unscreened_plasma_energy_of_free_electrons_eV": 3.85, "least_unscreened_plasma_energy_over_polarisations_eV": 3.22, "polarisation_of_plasmon_and_onset": "across c", "lowest_plasmon_eV": 14.49, "interband_onset_eV": null, "reflectance_percent": {"450 nm": 44, "550 nm": 51, "633 nm": 54, "650 nm": 54}, "permittivity_at_633_nm": {"ε1": -0.3, "ε2": 20}, "interband_ε2": {"0.5 eV": 15, "0.75 eV": 40, "1 eV": 51, "1.25 eV": 33, "1.5 eV": 26, "2 eV": 20, "3 eV": 13, "5 eV": 12}, "plasmonic_quality_−ε1/ε2_at_633_nm": 0.01, "colour_CIELAB": {"L*": 77, "a*": 2, "b*": 7, "C*": 7}, "sunlight_absorbed_by_an_opaque_piece_percent": 44, "daylight_through_a_10_nm_film_percent": 27, "width_of_hyperbolic_range_eV": 0.0, "absorption_of_a_small_sphere_in_water_um2_per_um3": {"400 to 700 nm": 15, "700 to 1350 nm": 4.8}, "mean_interband_ε2_from_800_to_2500_nm": 35}, "structure": {"cell": {"a": 4.654, "c": 3.224}, "sites": [["Sc", "2e", 0, 0.5, 0.5], ["Ir", "1a", 0, 0, 0], ["Ga", "1c", 0.5, 0.5, 0]], "relaxed_in": "r²SCAN", "starting_structure": "a calculated one from the Alexandria database"}, "ground_state": {"method": "r²SCAN", "program": "dft", "energy_above_hull_meV_per_atom": 22, "magnetic_order": "none"}, "notes_on_the_results": {"notes": ["The free electrons' plasma energy is 3.85 eV (4.1 across c and 3.2 along c). The plasmon is given for light polarised across c, where the crystal conducts best. That polarisation's ε₁ first rises through zero at 0.54 eV, but with an ε₂ of 23 that is too damped to count as a plasmon. The lowest zero that is sharp, or has little loss, is the plasmon at 14.49 eV.", "Up to 8 eV, the mean ε₂ of the transitions between bands has local peaks of 51 at 1.0 eV and 16 at 4.3 eV. For light polarised across c, the ε₂ of the transitions between bands is already over 1 at 0.3 eV, the lowest energy that is looked at, so no onset is given. A clear window, in which it stays under 1 just above the plasmon, is looked for only where the plasmon lies under 5 eV.", "At 633 nm, by axis, ε is −1.7 + 22i across c and 2.5 + 18i along c. Depending on the polarisation, it reflects 57% across c and 50% along c, a contrast of 7 points.", "The absorption of a small sphere of it in water has no strong, clear peak between 0.5 and 5 eV, but rises to 45 μm² per μm³ by 5 eV. The sphere's plasmon needs ε₁ near −3.5 and a small ε₂.", "From 1.81 eV to 2.45 eV, ε₁ is negative for one polarisation and positive for another, and that is the widest of several such stretches. But to count as hyperbolic it has to be larger in size than ε₂ in both, and no such range is 0.05 eV wide. Within that stretch it comes nearest at 2.24 eV, where ε is −2.7 + 16i across c and 2.6 + 15i along c.", "The remaining notes are on the crystal's structure and ground state.", "Another structure of this formula, one from OQMD in space group P4/mmm too but with its atoms arranged differently, lies 7 meV per atom below the crystal."]}, "run_times": {"this_property": ["r²SCAN single point with independent-particle optics (4 atoms, 882 k-points, 441-point k-mesh for the optics, 64 bands, k·p interpolation between the k-points): 43 s on 4 vCPUs (AMD EPYC)."]}}